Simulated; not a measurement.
{"formula": "Zr4AlSi", "space_group": "I422", "property": "electric field gradients and quadrupole couplings", "method": {"name": "r²SCAN", "program": "dft", "known_error": "In our tests on 74 crystals, 83 quadrupole couplings of various elements lay typically 10% from the measured ones, and within 25% four times in five, though small ones can be far off."}, "notes": ["The gradients are for atoms at rest. Vzz is the tensor's principal value of largest size. A coupling is the size of eQVzz/h, for the isotope's tabulated quadrupole moment Q (Stone, IAEA, INDC(NDS)-0833, 2021)."], "caution": "Some of these results are doubtful; see the notes after them.", "values": {"sites": {"Zr": {"Vzz_1e21_V_per_m2": 7.5, "asymmetry": 0.49, "isotope": "91Zr", "quadrupole_coupling_size_MHz": 31.9, "highest_NQR_line_MHz": 9.17}, "Al": {"Vzz_1e21_V_per_m2": 2.82, "asymmetry": 0.0, "Vzz_axis": "along c (towards a neighbouring Si)", "isotope": "27Al", "quadrupole_coupling_size_MHz": 10.0, "highest_NQR_line_MHz": 3.0}, "Si": {"Vzz_1e21_V_per_m2": 2.45, "asymmetry": 0.0}}}, "structure": {"cell": {"a": 6.712, "c": 5.372}, "sites": [["Zr", "8j", 0.1544, 0.6544, 0.25], ["Al", "2a", 0, 0, 0], ["Si", "2b", 0, 0, 0.5]], "relaxed_in": "r²SCAN", "starting_structure": "a calculated one, made by putting other elements into a structure from the Materials Project or the Crystallography Open Database and relaxing it with the learned potential PET-OMat"}, "ground_state": {"method": "r²SCAN", "program": "dft", "energy_above_hull_meV_per_atom": 17, "magnetic_order": "none"}, "notes_on_the_results": {"notes": ["By Löwdin's projections, Al's p orbital along the axis of Vzz holds 0.68 electrons, and the two across it 0.95 each on average. These counts move charge from anions to cations, so they compare only between sites with like neighbours, and to about 0.03 electron. In our tests such counts followed large changes of a gradient, but not always those of about 10%.", "At Zr and Si, a coarser mesh of k-points may change the gradient by up to a quarter, or by 0.04 × 10²¹ V/m² where it is small."]}, "run_times": {"this_property": ["r²SCAN single point with electric field gradients (6 atoms, 15×15×15 k-mesh): 6 s on 16 vCPUs (AMD EPYC).", "r²SCAN single point with electric field gradients (6 atoms, 1,536 k-points): 16 s on 4 vCPUs (AMD EPYC).", "r²SCAN single point (6 atoms, 9×9×9 k-mesh): 16 s on 4 vCPUs (AMD EPYC).", "Together these used 3.7 vCPU-minutes."]}}